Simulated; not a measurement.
{"formula": "Ti3Pd4Sb4", "space_group": "I-42m", "property": "spin–orbit splittings at the band edges", "method": {"name": "r²SCAN with spin–orbit coupling", "program": "dft", "known_error": "In our tests on 11 semiconductors with no atom heavier than tellurium, r²SCAN's split-off energies were typically 5% under the measured ones (in Carrier and Wei, arXiv:cond-mat/0403409), while its gaps are usually too narrow, and its spin splittings have had only one test against measurement (Sakano et al., arXiv:1205.3005)."}, "notes": ["The bands, and so the gap, were made self-consistent with spin–orbit coupling, with no atom moved.", "Coordinates of k are in the reciprocal axes of the conventional cell."], "caution": "The crystal's structure or ground state is in some doubt; see the notes after the results.", "structure": {"cell": {"a": 6.179, "c": 12.173}, "sites": [["Ti", "2a", 0, 0, 0], ["Ti", "4d", 0, 0.5, 0.25], ["Pd", "8i", 0.2358, 0.2358, 0.1293], ["Sb", "4c", 0, 0.5, 0], ["Sb", "4e", 0, 0, 0.2635]], "relaxed_in": "r²SCAN", "starting_structure": "a calculated one from the Open Quantum Materials Database"}, "values": {"r²SCAN_gap_without_the_coupling_eV": 0.75, "r²SCAN_gap_with_the_coupling_eV": 0.72, "valence_top_at": "near k = (0.5, 0.49, 0.02)", "conduction_bottom_at": "near k = (0.02, 0.02, 0.99)", "valence_spin_splitting_meV": 1, "valence_spin_splitting_coefficient_α_eV_Å": 0.09, "conduction_spin_splitting_meV": 5, "conduction_spin_splitting_coefficient_α_eV_Å": 0.08}, "ground_state": {"method": "r²SCAN", "program": "dft", "energy_above_hull_meV_per_atom": 0, "magnetic_order": "none"}, "notes_on_the_results": {"notes": ["Without the coupling, neither edge is a threefold level that lies clear of the other bands, so no split-off energy is given.", "Spins at the valence edge: the band's two branches lie within 1 meV of each other. Near the zone-boundary point k = (0.5, 0.5, 0) they part by 2αk, with a linear coefficient α of 0.09 eV Å along [1 −1 0], under 0.05 along [1 1 0], and next to nothing at right angles to both. The spins keep mostly to one axis, along [1 1 0]. Their component along it makes up 90% of their squared length, with each direction of k weighted by its splitting squared. The points that are equivalent to it, or nearly, have other axes, and over them all the share is 50%. Rashba's pattern makes up 80% of the spins' squared length, with the same weights.", "Spins at the conduction edge: the band's two branches lie 4.5 meV apart. The edge lies 0.027 Å⁻¹ from the zone-boundary point k = (0, 0, 1), where time reversal makes them meet, and 1.3 meV lower than the band there. Near that point they part by 2αk, with a linear coefficient α of 0.08 eV Å across [0 0 1] and next to nothing along it. The two branches carry next to no spin.", "The remaining notes are on the crystal's structure and ground state.", "Without spin–orbit coupling, a narrow gap in r²SCAN of a compound of Sb, Te, Hg or Tl can be too wide as well as too narrow."]}, "run_times": {"this_property": ["r²SCAN+SOC single point with band energies (11 atoms, 75 k-points, with a search for the band edges over many further k-points): 73 s on 16 vCPUs (AMD EPYC)."]}}